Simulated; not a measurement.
{"formula": "C8H20N2O9", "space_group": "C2/c", "property": "refractive index and optical absorption", "method": {"name": "r²SCAN+rVV10 by independent particles, moved to HSE06's gap, without excitons, local fields, phonons or spin–orbit coupling", "program": "dft", "known_error": "In our tests on three crystals of molecules or rare-gas atoms the refractive index was 6 to 9% too high, partly because their relaxed cells are denser than the measured ones."}, "notes": ["Local fields, which are strong in a molecule or a molecular ion, would lower the index most along its bonds, and can halve the birefringence, though they hardly changed a carbonate's.", "The onsets rest on HSE06's gap, which is too narrow in such crystals, and leave out excitons, which lower a real edge and so take back much of that error, or reverse it. In our two tests, that gap lay 0.3 and 0.4 eV above the measured edge of absorption.", "Coordinates of k are in the reciprocal axes of the conventional cell.", "The remaining notes are on the crystal's structure and ground state.", "In a crystal of molecules, the gap in r²SCAN+rVV10 was typically 35 to 45% narrower than by G₀W₀ in our tests."], "structure": {"cell": {"a": 17.53, "b": 5.638, "c": 14.059, "beta": 102.13}, "sites": [["C", "8f", 0.08, 0.0141, 0.0838], ["C", "8f", 0.0862, 0.2369, 0.5416], ["C", "8f", 0.179, 0.3281, 0.8478], ["C", "8f", 0.2282, 0.1064, 0.8709], ["H", "8f", 0.0286, 0.263, 0.2144], ["H", "8f", 0.0604, 0.4197, 0.8165], ["H", "8f", 0.0762, 0.4319, 0.0697], ["H", "8f", 0.0807, 0.1537, 0.7755], ["H", "8f", 0.0837, 0.1931, 0.8963], ["H", "8f", 0.1871, 0.4119, 0.7806], ["H", "8f", 0.1916, 0.4586, 0.9061], ["H", "8f", 0.213, -0.0235, 0.8123], ["H", "8f", 0.2184, 0.0233, 0.9375], ["H", "8f", 0.2101, 0.3499, 0.1194], ["O", "4e", 0, 0.3687, 0.25], ["O", "8f", 0.0764, 0.0338, 0.1711], ["O", "8f", 0.0744, 0.4052, 0.6016], ["O", "8f", 0.0795, 0.1826, 0.0249], ["O", "8f", 0.1007, 0.2664, 0.4617], ["N", "8f", 0.0948, 0.2685, 0.8337]], "relaxed_in": "r²SCAN+rVV10", "starting_structure": "a measured one from the Crystallography Open Database"}, "values": {"refractive_index_at_long_wavelengths": 1.52, "electronic_permittivity": 2.31, "refractive_index_at_589_nm": 1.53, "refractive_index_at_589_nm_by_polarisation": {"nearly perpendicular to the bc plane": 1.44, "along b": 1.53, "at 8° from c": 1.62}, "birefringence_at_long_wavelengths": 0.169, "birefringence_at_589_nm": 0.179, "abbe_number": 61, "onset_of_direct_absorption_at_1_per_μm_eV": 5.35, "onset_above_band_gap_eV": 0.17, "onset_of_direct_absorption_at_10_per_μm_eV": 6.49, "direct_absorption_at_589_nm_per_μm": 0, "efficiency_of_an_ideal_solar_cell_0.5_μm_thick_by_direct_absorption_percent": 0.0}, "ground_state": {"method": "r²SCAN+rVV10", "program": "dft", "energy_above_hull_meV_per_atom": 104, "magnetic_order": "none"}, "notes_on_the_results": {"notes": ["Every transition is moved up by 1.36 eV, which makes the least direct gap 5.33 eV, as in HSE06. The band gap in HSE06 is 5.19 eV, and without phonons nothing is absorbed between the two.", "The transition across r²SCAN+rVV10's least direct gap, at the zone-boundary point k = (0.5, 0.5, 0), is weak: its Kane energy 2|p|²/m is 0.02 eV, as a mean over polarisations. Several states lie at each end, and the Kane energy is summed over those at one end. The first transition at that point whose mean Kane energy is 1 eV or more lies 1.88 eV higher.", "Some polarisation reaches 1 per μm at 5.33 eV, and each has done so by 6.24 eV. But they don't all reach it at once until 6.42 eV.", "Up to 12 eV, the mean ε₂, smoothed by 0.1 eV, has peaks of 1.5 at 7.2 eV, 1.1 at 9.4 eV and 1.9 at 10.4 eV."]}, "run_times": {"this_property": ["HSE06 single point with band energies (78 atoms, 12 k-points, bands at 4 k-points): 22 s on 32 vCPUs (AMD EPYC).", "r²SCAN+rVV10 single point with independent-particle optics (78 atoms, 30 k-points, 290 bands, k·p interpolation between the k-points): 91 s on 16 vCPUs (Intel Xeon).", "r²SCAN+rVV10 single point with independent-particle optics (78 atoms, 30 k-points, 1 k-point for the optics, 113 empty bands): 65 s on 16 vCPUs (Intel Xeon).", "Together these used 53 vCPU-minutes."]}}